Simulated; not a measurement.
{"formula": "Ba2InAlO5", "space_group": "P6_3/mmc", "property": "surface energy and band edges", "of": {"face": "(1 0 -1 1)", "terminations": ["BaO3, with O at 0.20 Å beneath it as cut", "O, with Ba at 0.10 Å beneath it as cut"]}, "method": {"name": "r²SCAN on a slab", "program": "dft"}, "notes": ["The cut parts a slightly buckled plane of atoms, and a face that ends in the whole plane can have very different values.", "The slab's two sides differ, so its energy and stress are their means, and any pair of numbers is in the order of the terminations.", "The slab is bare and stoichiometric. A learned potential (PET-OMat) chose its cut.", "The remaining notes are on the crystal's structure and ground state.", "A real form can lie above another if it is made at high pressure or temperature. DFT can also misrank two forms, as r²SCAN puts rutile above anatase, and hcp Co above bcc.", "The gap of an oxide of Zn, Cd, In or tetravalent Sn in r²SCAN is often half the real one."], "caution": "Some of these results are doubtful; see the notes after them.", "structure": {"cell": {"a": 5.86, "c": 19.765}, "sites": [["Ba", "2a", 0, 0, 0], ["Ba", "2c", "1/3", "2/3", 0.25], ["Ba", "4f", "1/3", "2/3", 0.6057], ["In", "4f", "1/3", "2/3", 0.0667], ["Al", "4e", 0, 0, 0.1631], ["O", "2b", 0, 0, 0.25], ["O", "6g", 0.5, 0, 0], ["O", "12k", 0.1633, 0.3266, 0.1338]], "relaxed_in": "r²SCAN", "starting_structure": "a measured one from the Crystallography Open Database", "slab": {"atoms": 180, "thickness_A": 24.6, "surface_cell": {"a": 5.86, "b": 20.62, "gamma": 81.8}}}, "values": {"mean_surface_energy_J_per_m2": null, "ionisation_energy_eV": null, "electron_affinity_eV": null}, "ground_state": {"method": "r²SCAN", "program": "dft", "energy_above_hull_meV_per_atom": 18, "magnetic_order": "none"}, "notes_on_the_results": {"notes": ["As cut, the slab has an electric field inside, from a polar cut or from charge that passes between its sides, and it wasn't relaxed. Another termination of this face needn't have one. Such a field tilts a slab's levels, and makes its energy depend on its thickness. So its figures are unreliable, and none is given as a value.", "The cut breaks 16.7 Ba–O (2.69 to 3.12 Å), 4.2 In–O (2.14 to 2.18 Å) and 1.7 Al–O (1.76 Å) bonds per nm², besides 1.7 Ba–O (3.38 Å) contacts, for the two new faces together.", "The remaining notes are on the crystal's structure and ground state.", "The crystal lies 18 meV per atom above another structure of this formula, one built by analogy with a form of Ba₂InGaO₅, in space group Imma."], "on_the_method": {"known_error": "None applies, since it gives no value."}}, "run_times": {"this_property": ["The learned potential PET-OMat, first guess at the structure, which DFT may not use (36 atoms): 12 s on 4 vCPUs (AMD EPYC).", "The learned potential PET-OMat, screening and relaxations of candidate slabs, 5 runs: from 3.1 min (at most 128 atoms, 1 face) to 13 min (at most 200 atoms, 8 faces) on 16 vCPUs, summing to 32 min.", "r²SCAN relaxation in a fixed cell, 6 runs (cell with vacuum): from 15 s (36 atoms, 9 k-points, 6 steps) to 2.0 min (144 atoms, 3 k-points, 9 steps) on 16 vCPUs, summing to 6.0 min.", "r²SCAN single point, 17 runs: from 15 s (72 atoms, 16 k-points) to 19 min (180 atoms, 30 k-points, cell with vacuum) on 16 vCPUs, summing to 53 min.", "r²SCAN single point, 6 runs (36 atoms): from 31 s (32 k-points) to 65 s (40 k-points) on 4 vCPUs (Intel Xeon), summing to 4.5 min.", "r²SCAN single point, 2 runs (180 atoms, 30 k-points, cell with vacuum): 11 to 15 min each on 32 vCPUs (Intel Xeon).", "r²SCAN single point with band energies, 3 runs (cell with vacuum): from 64 s (72 atoms, 16 k-points, bands at 12 k-points) to 7.9 min (144 atoms, 8 k-points, bands at 13 k-points) on 16 vCPUs (Intel Xeon), summing to 16 min.", "r²SCAN single point with band energies (36 atoms, 32 k-points, bands at 1 k-point): 28 s on 4 vCPUs (Intel Xeon).", "HSE06 single point (36 atoms, 32 k-points): 24 s on 32 vCPUs (AMD EPYC).", "HSE06 single point, 3 runs (cell with vacuum): from 34 s (36 atoms, 9 k-points) to 4.5 min (108 atoms, 3 k-points) on 16 vCPUs (Intel Xeon), summing to 8.1 min.", "Together these used 45 vCPU-hours.", "These runs were for 7 cuts of its faces together."]}}